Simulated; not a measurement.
{"formula": "Cs3Y2Br9", "space_group": "R-3c", "property": "electric field gradients and quadrupole couplings", "method": {"name": "r²SCAN+rVV10", "program": "dft", "known_error": "In our tests on 74 crystals, 83 quadrupole couplings of various elements lay typically 10% from the measured ones, and within 25% four times in five, though small ones can be far off."}, "notes": ["The gradients are for atoms at rest. Vzz is the tensor's principal value of largest size. A coupling is the size of eQVzz/h, for the isotope's tabulated quadrupole moment Q (Stone, IAEA, INDC(NDS)-0833, 2021). A site's number counts its element's sites in the structure's order.", "The remaining notes are on the crystal's structure and ground state.", "The gap of a halide in r²SCAN+rVV10 is typically 25 to 35% too narrow, by our tests."], "values": {"sites": {"Cs": {"Vzz_1e21_V_per_m2": -1.64, "asymmetry": 0.26, "isotope": "133Cs", "quadrupole_coupling_size_MHz": 0.136, "highest_NQR_line_MHz": 0.029}, "Y": {"Vzz_1e21_V_per_m2": 2.28, "asymmetry": 0.0}, "Br1": {"Vzz_1e21_V_per_m2": -9.72, "asymmetry": 0.18, "Vzz_axis": "at right angles to c", "isotope": "79Br", "quadrupole_coupling_size_MHz": 72.5, "highest_NQR_line_MHz": 36.5}, "Br2": {"Vzz_1e21_V_per_m2": 6.54, "asymmetry": 0.57, "Vzz_axis": "towards a neighbouring Y", "isotope": "79Br", "quadrupole_coupling_size_MHz": 48.8, "highest_NQR_line_MHz": 25.7}}}, "structure": {"cell": {"a": 13.521, "c": 19.125}, "sites": [["Cs", "18e", 0.3379, 0, 0.25], ["Y", "12c", 0, 0, 0.149], ["Br", "18e", 0.8408, 0, 0.25], ["Br", "36f", 0.0064, 0.1805, 0.4157]], "relaxed_in": "r²SCAN+rVV10", "starting_structure": "a measured one from the Crystallography Open Database"}, "ground_state": {"method": "r²SCAN+rVV10", "program": "dft", "energy_above_hull_meV_per_atom": 0, "magnetic_order": "none"}, "notes_on_the_results": {"notes": ["By Löwdin's projections, Br1's p orbital along the axis of Vzz holds 1.85 electrons, and the two across it 1.77 each on average; Br2's p orbital along the axis of Vzz holds 1.75 electrons, and the two across it 1.83 each on average. These counts move charge from anions to cations, so they compare only between sites with like neighbours, and to about 0.03 electron. In our tests an imbalance of under 0.2 electron followed the gradient poorly."]}, "run_times": {"this_property": ["r²SCAN+rVV10 single point with electric field gradients (28 atoms, 50 k-points): 19 s on 16 vCPUs (AMD EPYC).", "r²SCAN+rVV10 single point (28 atoms, 50 k-points): 21 s on 16 vCPUs (AMD EPYC).", "Together these used 11 vCPU-minutes."]}}